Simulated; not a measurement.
{"formula": "TaNSe", "space_group": "R-3m", "property": "band gap", "method": {"name": "HSE06, without phonons or spin–orbit coupling, but for the values that name the coupling", "program": "dft", "known_error": "In our tests on 27 semiconductors to which it gave under 1 eV, HSE06 missed the measured gap by 0.2 eV on average."}, "notes": ["HSE06's band edges were sought on its k-mesh, at points where the ground state's bands lie at or near their edges, and where its own levels pointed to a narrower gap. So a place that symmetry doesn't fix is usually taken from those bands, and is only rough.", "The change that spin–orbit coupling makes to the gap is from HSE06 made self-consistent with it.", "In our tests on 16 gaps under 4 eV, HSE06 with the coupling was 0.2 eV narrower than measured on average, and it can be 1 eV narrower in an ionic crystal.", "Coordinates of k are in the reciprocal axes of the conventional cell."], "caution": "The crystal's structure or ground state is in some doubt; see the notes after the results.", "values": {"band_gap_eV": 0.59, "gap_type": "indirect", "valence_top_at": "zone-boundary point k = (0, 0, 1.5)", "conduction_bottom_at": "near k = (0.29, 0.29, 0)", "least_direct_gap_eV": 0.76, "least_direct_gap_at": "zone-boundary point k = (0, 0, 1.5)", "band_gap_with_spin_orbit_eV": 0.38, "least_direct_gap_with_spin_orbit_eV": 0.53}, "structure": {"cell": {"a": 3.47, "c": 28.501}, "sites": [["Ta", "6c", 0, 0, 0.1189], ["N", "6c", 0, 0, 0.1945], ["Se", "6c", 0, 0, 0.3905]], "relaxed_in": "r²SCAN+rVV10", "starting_structure": "a calculated one from the Alexandria database"}, "ground_state": {"method": "r²SCAN+rVV10", "program": "dft", "energy_above_hull_meV_per_atom": 0, "band_gap_eV": 0.2, "band_gap_with_spin_orbit_eV": 0.0, "magnetic_order": "none"}, "notes_on_the_results": {"notes": ["The remaining notes are on the crystal's structure and ground state.", "The crystal's relaxation moved far from the starting structure.", "Spin–orbit coupling takes the ground state's density of states at the Fermi level from 0.00 to 0.05 per eV per atom."]}, "run_times": {"this_property": ["HSE06 single point with band energies, 2 runs (6 atoms, 169 k-points): 17 s (bands at 2 k-points) and 17 s (bands at 3 k-points) on 16 vCPUs (AMD EPYC).", "HSE06 single point (6 atoms, 169 k-points): 10 s on 16 vCPUs (AMD EPYC).", "HSE06+SOC single point with band energies, 2 runs (6 atoms, 169 k-points): 1.8 min (bands at 3 k-points) and 2.2 min (bands at 2 k-points) on 16 vCPUs (AMD EPYC).", "Together these used 76 vCPU-minutes."]}}